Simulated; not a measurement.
{"formula": "Ag7Au2In2", "space_group": "C2/m", "property": "relaxed structure and formation energy", "method": {"name": "r²SCAN", "program": "dft", "known_error": "On alloys and other crystals with few anions or none in our tests, it missed measured formation enthalpies by 0.05 eV per atom and volumes by 1.5% on average. Its competing phases and elements may have used any of our builds. Put on one zero, their energies agreed within 0.13 meV per atom in nine of ten, but about one magnetic run in fifty ended in another state."}, "notes": ["A learned potential took the relaxation's first steps, and DFT finished it. No distortion of lower symmetry was looked for, except any that an order of spins or orbitals brings, so the crystal may be unstable against one.", "The values with spin–orbit coupling rest on a further run, with no atom moved. All the others leave it out.", "The hull is built from a list of measured and predicted phases of these elements, in the same method. Most of those were relaxed by a learned potential and then loosely by DFT, which in a few left the potential's cell as it was.", "In our tests the cohesive energies of 22 transition metals missed by 0.4 eV per atom on average, and a compound carries its elements' errors in proportion.", "The states at the Fermi level are averaged over about 0.1 eV.", "A label such as Ag1 counts that element's sites, in the structure's order.", "The formation energy is relative to fcc Ag, fcc Au and tetragonal In.", "Our list of phases has no other structure of this formula, so none was compared."], "structure": {"cell": {"a": 9.564, "b": 9.639, "c": 5.048, "beta": 116.23}, "sites": [["Ag", "2a", 0, 0, 0], ["Ag", "4i", 0.4135, 0, 0.188], ["Ag", "8j", 0.1681, 0.2446, 0.1645], ["Au", "4i", 0.246, 0, 0.556], ["In", "4h", 0, 0.1989, 0.5]], "relaxed_in": "r²SCAN", "before_relaxation": {"source": "a calculated one from the Alexandria database", "space_group": "C2/m", "cell": {"a": 9.641, "b": 9.744, "c": 5.144, "beta": 116.76}, "sites": [["Ag", "2a", 0, 0, 0], ["Ag", "4i", 0.4095, 0, 0.1851], ["Ag", "8j", 0.1693, 0.2436, 0.1664], ["Au", "4i", 0.2493, 0, 0.5569], ["In", "4h", 0, 0.195, 0.5]]}}, "values": {"formation_energy_eV_per_atom": -0.011, "energy_above_hull_meV_per_atom": 97, "cohesive_energy_eV_per_atom": 2.9, "band_gap_eV": 0.0, "states_at_fermi_level_per_eV_per_atom": 0.29, "unenhanced_sommerfeld_coefficient_mJ_per_K2_per_mol_of_atoms": 0.68, "density_g_per_cm3": 10.97, "volume_Å3_per_atom": 18.98, "magnetic_order": "none", "formation_energy_with_spin_orbit_eV_per_atom": -0.01, "band_gap_with_spin_orbit_eV": 0.0, "states_at_fermi_level_with_spin_orbit_per_eV_per_atom": 0.29, "dimensions_of_bonding": 3, "is_polar": false, "nearest_neighbours_Å": {"Ag–Ag": 2.74, "Ag–Au": 2.75, "Ag–In": 2.84}, "neighbours": {"Ag1": "2 Au at 2.75 Å, 6 Ag (4 at 2.77 and 2 at 3.64 Å) and 4 In at 3.17 Å", "Ag2": "9 Ag at 2.84 to 3.64 Å, 3 Au (1 at 2.87, 1 at 2.93 and 1 at 2.94 Å) and 2 In at 3.23 Å", "Ag3": "6 Ag at 2.74 to 3.29 Å, 2 Au at 2.78 and 2.95 Å and 3 In (1 at 2.84, 1 at 2.91 and 1 at 3.04 Å)", "Au": "8 Ag at 2.75 to 2.95 Å and 2 In at 2.95 Å", "In": "10 Ag at 2.84 to 3.23 Å and 2 Au at 2.95 Å"}, "shortest_distances_of_other_pairs_Å": {"In–In": 3.83}, "lowest_mixture_of_other_formulas": [{"formula": "Ag8Au", "space_group": "I4/mmm", "share_of_atoms": 0.654, "formation_energy_eV_per_atom": -0.03, "structure_is_from": "Alexandria"}, {"formula": "AuIn2", "space_group": "Fm-3m", "share_of_atoms": 0.273, "formation_energy_eV_per_atom": -0.312, "structure_is_from": "the Materials Project"}, {"formula": "Ag3Au", "space_group": "Pm-3m", "share_of_atoms": 0.073, "formation_energy_eV_per_atom": -0.059, "structure_is_from": "the Materials Project"}], "energy_above_that_mixture_meV_per_atom": 97}, "notes_on_the_results": {"notes": ["No lower state came from starting with parallel spins."]}, "run_times": {"relaxation_and_ground_state": ["The learned potential PET-MAD, first guess at the structure, which DFT may not use (11 atoms): 8 s on 4 vCPUs (AMD EPYC).", "r²SCAN single point, 2 runs (11 atoms): 7 s (168 k-points, light settings) and 20 s (45 k-points, spin-polarised) on 4 vCPUs.", "r²SCAN single point, 3 runs (11 atoms): from 8 s (486 k-points) to 14 s (168 k-points, spin-polarised, light settings) on 16 vCPUs, summing to 32 s.", "r²SCAN relaxation, 2 runs (11 atoms): 16 s (486 k-points, 5 steps) and 19 s (192 k-points, 6 steps) on 16 vCPUs.", "r²SCAN single point with band energies (11 atoms, 224 k-points, bands at 320 k-points): 12 s on 16 vCPUs (AMD EPYC).", "r²SCAN single point with density of states (11 atoms, 90 k-points, 720-point k-mesh for the density of states): 24 s on 16 vCPUs (Intel Xeon).", "r²SCAN+SOC single point with density of states (11 atoms, 90 k-points, 720-point k-mesh for the density of states): 36 s on 16 vCPUs (AMD EPYC).", "Together these used 39 vCPU-minutes."]}}